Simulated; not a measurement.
{"formula": "Rb3Tl3CdBr8", "space_group": "R-3m", "property": "effective masses", "method": {"name": "r²SCAN+rVV10 without spin–orbit coupling or phonons, as the bare bands' conductivity masses, averaged over each edge's carriers at 300 K", "program": "The DFT code and BoltzTraP2 26.3.1", "known_error": "Without spin–orbit coupling, masses in compounds of Tl, Pb, Bi, Po or At can be far off, and in our tests on two lead chalcogenides were about four times the measured ones or more."}, "notes": ["A carrier's mass is the harmonic mean over directions.", "The distance to the next band is the least at one k-point, among the states within 0.1 eV of the edge.", "Spin–orbit coupling on its heavy atoms can change the masses markedly.", "Coordinates of k are in the reciprocal axes of the conventional cell.", "The remaining notes are on the crystal's structure and ground state.", "Without spin–orbit coupling, the gap in r²SCAN+rVV10 of a halide of Tl or Pb is typically about 10% too narrow."], "caution": "Some of these results are doubtful; see the notes after them.", "structure": {"cell": {"a": 9.495, "c": 22.626}, "sites": [["Rb", "9d", 0.5, 0, 0.5], ["Tl", "9e", 0.5, 0, 0], ["Cd", "3b", 0, 0, 0.5], ["Br", "6c", 0, 0, 0.2522], ["Br", "18h", 0.1395, 0.8605, 0.5722]], "relaxed_in": "r²SCAN+rVV10", "starting_structure": "a calculated one from the Alexandria database"}, "values": {"electron_mass_mₑ": 0.91, "electron_masses_by_direction_mₑ": {"in the ab plane": 0.86, "along c": 1.0}, "electron_density_of_states_mass_mₑ": 0.88, "effective_density_of_conduction_states_at_300_K_per_cm3": 2.1e+19, "conduction_bottom_at": "Γ", "distance_to_the_next_conduction_band_eV": 0.45, "hole_mass_mₑ": 1.8, "hole_masses_by_direction_mₑ": {"in the ab plane": 2.9, "along c": 1.0}, "hole_density_of_states_mass_mₑ": 5.6, "effective_density_of_valence_states_at_300_K_per_cm3": 3.3e+20, "valence_top_at": "zone-boundary point k = (0, 0, 1.5)", "distance_to_the_next_valence_band_eV": 0.0}, "ground_state": {"method": "r²SCAN+rVV10", "program": "dft", "energy_above_hull_meV_per_atom": 51, "magnetic_order": "none"}, "notes_on_the_results": {"notes": ["Three bands meet at the valence top, to within 5 meV.", "With spin–orbit coupling the conduction bottom is at the zone-boundary point k = (0, 0, 1.5), so the electrons' masses may differ from these."]}, "run_times": {"this_property": ["r²SCAN+rVV10 single point with band energies, 6 runs (15 atoms, 16 k-points): from 8 s (bands at 16 k-points) to 63 s (bands at 320 k-points) on 16 vCPUs (Intel Xeon), summing to 3.6 min.", "BoltzTraP2, band interpolation and Boltzmann transport (15 atoms, 4 bands, 557 irreducible k-points): 8 s on 4 vCPUs (AMD EPYC).", "Together these used 59 vCPU-minutes."]}}